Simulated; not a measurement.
{"formula": "CuCrSnTe4", "space_group": "Imma", "property": "relaxed structure and formation energy", "method": {"name": "r²SCAN+rVV10", "program": "dft", "known_error": "On compounds with a large volume per atom in our tests, it missed measured formation enthalpies by 0.06 eV per atom and volumes by 1.7% on average. Its competing phases and elements may have used any of our builds. Put on one zero, their energies agreed within 0.13 meV per atom in nine of ten, but about one magnetic run in fifty ended in another state."}, "notes": ["A learned potential took the relaxation's first steps, and DFT finished it. No distortion of lower symmetry was looked for, except any that an order of spins or orbitals brings, so the crystal may be unstable against one.", "The values with spin–orbit coupling rest on a further run, with no atom moved and the spins started along c. All the others leave it out.", "The hull is built from a list of measured and predicted phases of these elements, in the same method. Most of those were relaxed by a learned potential and then loosely by DFT, which in a few left the potential's cell as it was.", "In our tests the cohesive energies of 22 transition metals missed by 0.4 eV per atom on average, and a compound carries its elements' errors in proportion.", "A label such as Te1 counts that element's sites, in the structure's order.", "Our list of phases has no other structure of this formula, so none was compared.", "r²SCAN+rVV10 can give a metal moments that are too large, or that the real one lacks, and can choose the wrong order."], "caution": "Some of these results are doubtful; see the notes after them.", "values": {"formation_energy_eV_per_atom": -0.27, "energy_above_hull_meV_per_atom": 25, "cohesive_energy_eV_per_atom": 3.32, "band_gap_eV": 0.0, "states_at_fermi_level_per_eV_per_atom": 0.22, "unenhanced_sommerfeld_coefficient_mJ_per_K2_per_mol_of_atoms": 0.51, "density_g_per_cm3": 6.46, "volume_Å3_per_atom": 27.34, "magnetic_order": "antiferromagnetic", "kind_of_order_is_decided_in_this_method": true, "net_moment_μB_per_formula_unit": 0.0, "formation_energy_with_spin_orbit_eV_per_atom": -0.267, "band_gap_with_spin_orbit_eV": 0.0, "states_at_fermi_level_with_spin_orbit_per_eV_per_atom": 0.15, "dimensions_of_bonding": 3, "is_polar": false, "nearest_neighbours_Å": {"Cu–Te": 2.57, "Cr–Te": 2.74, "Sn–Te": 2.92}, "neighbours": {"Cu": "4 Te at 2.57 Å [CuTe₄ tetrahedron, angles 100 to 117°]", "Cr": "6 Te (2 at 2.74 and 4 at 2.77 Å) [CrTe₆ octahedron, angles 86 to 94°]", "Sn": "6 Te (2 at 2.92 and 4 at 2.93 Å) [SnTe₆ octahedron, angles 85 to 95°]", "Te1": "1 Cu at 2.57 Å, 2 Cr at 2.77 Å and 1 Sn at 2.92 Å", "Te2": "1 Cu at 2.57 Å, 1 Cr at 2.74 Å and 2 Sn at 2.93 Å"}, "lowest_mixture_of_other_formulas": [{"formula": "CuCr2Te4", "space_group": "Fd-3m", "share_of_atoms": 0.5, "formation_energy_eV_per_atom": -0.391, "structure_is_from": "the Materials Project"}, {"formula": "Sn3Te4", "space_group": "R-3m", "share_of_atoms": 0.267, "formation_energy_eV_per_atom": -0.252, "structure_is_from": "Alexandria"}, {"formula": "Cu5Sn2Te7", "space_group": "C2", "share_of_atoms": 0.2, "formation_energy_eV_per_atom": -0.16, "structure_is_from": "the Materials Project"}, {"formula": "Te", "share_of_atoms": 0.033}], "energy_above_that_mixture_meV_per_atom": 25}, "structure": {"cell": {"a": 8.113, "b": 8.165, "c": 11.554}, "sites": [["Cu", "4e", 0, 0.25, 0.6303], ["Cr", "4c", 0.25, 0.25, 0.25], ["Sn", "4a", 0, 0, 0], ["Te", "8h", 0, 0.0185, 0.2528], ["Te", "8i", 0.2419, 0.25, 0.4874]], "relaxed_in": "r²SCAN+rVV10", "before_relaxation": {"source": "a calculated one, made by putting other elements into a structure from the Materials Project or the Crystallography Open Database and relaxing it with the learned potential PET-OMat", "space_group": "Imma", "cell": {"a": 8.188, "b": 8.193, "c": 11.688}, "sites": [["Cu", "4e", 0, 0.25, 0.6287], ["Cr", "4c", 0.25, 0.25, 0.25], ["Sn", "4a", 0, 0, 0], ["Te", "8h", 0, 0.0223, 0.2538], ["Te", "8i", 0.2383, 0.25, 0.4817]]}}, "notes_on_the_results": {"notes": ["The states at the Fermi level are averaged over about 0.1 eV. Its bands overlap so little that this average may be what gives it most of them, so they and the Sommerfeld coefficient are only rough.", "Through its 4 Te, Cu shares corners with 6 Cr and 6 Sn. Through its 6 Te, Cr shares edges with 2 Cr and 4 Sn, and corners with 6 Cu. Through its 6 Te, Sn shares edges with 4 Cr and 2 Sn, and corners with 6 Cu.", "The formation energy is relative to fcc Cu, antiferromagnetic bcc Cr, grey Sn and trigonal Te.", "It has no gap, as the valence and conduction bands overlap, by at least 0.17 eV.", "With spin–orbit coupling it has no gap, as the valence and conduction bands overlap by at least 0.10 eV. Without it there is none, as they overlap by at least 0.17 eV. The two overlaps come from different k-points, so a change in them needn't all be the coupling's."]}, "run_times": {"relaxation_and_ground_state": ["The learned potential PET-OMat, first guess at the structure, which DFT may not use (14 atoms): 7 s on 4 vCPUs (Intel Xeon).", "r²SCAN+rVV10 single point (14 atoms, 3×3×3 k-mesh, spin-polarised): 14 s on 4 vCPUs (Intel Xeon 6975P-C).", "r²SCAN+rVV10 single point, 8 runs (spin-polarised): from 16 s (14 atoms, 5×5×5 k-mesh, light settings) to 63 s (28 atoms, 64 k-points, light settings) on 16 vCPUs, summing to 4.5 min.", "r²SCAN+rVV10 single point, 2 runs (28 atoms, 64 k-points, spin-polarised, light settings): 4 s each on one H100 GPU.", "r²SCAN+rVV10 relaxation (14 atoms, 5×5×5 k-mesh, spin-polarised, 5 steps): 18 s on 16 vCPUs (AMD EPYC).", "r²SCAN+rVV10 single point with band energies, 3 runs (28 atoms, 108 k-points, spin-polarised): from 82 s (bands at 41 k-points) to 1.9 min (bands at 78 k-points) on 16 vCPUs (AMD EPYC), summing to 4.8 min.", "r²SCAN+rVV10 single point with density of states (28 atoms, 24 k-points, 192-point k-mesh for the density of states, spin-polarised): 44 s on 16 vCPUs (AMD EPYC).", "r²SCAN+rVV10+SOC single point with density of states (28 atoms, 24 k-points, 192-point k-mesh for the density of states): 43 min on 16 vCPUs (AMD EPYC).", "r²SCAN+rVV10+SOC single point with band energies (28 atoms, 24 k-points, bands at 12 k-points): 15 min on 16 vCPUs (AMD EPYC).", "Together these used 18 vCPU-hours and 8 s of an H100."]}}